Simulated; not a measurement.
{"formula": "La8MgZn2", "space_group": "C2/m", "property": "plasma frequency and Fermi velocity", "method": {"name": "r²SCAN", "program": "The DFT code and BoltzTraP2 26.3.1", "known_error": "In our tests on 28 metals, its plasma frequencies missed the measured ones by 13% in the median and were mostly too high, most of all in the magnets Fe and FeSn, at 1.7 and 2.6 times the measured."}, "notes": ["BoltzTraP2 interpolated the bands from 1313 irreducible k-points. The sums over the Fermi surface are at 300 K, without spin–orbit coupling. The plasma frequency is Drude's, unscreened. All electrons are taken to have one mean free path λ, which isn't calculated. Correlations that make electrons heavier are left out."], "values": {"plasma_frequency_eV": 2.36, "rms_fermi_velocity_1e5_m_per_s": 2.71, "resistivity_times_mean_free_path_1e-16_ohm_m2": 25.5, "lowest_plasma_frequency_eV": 2.07, "highest_plasma_frequency_eV": 2.56, "resistivity_times_mean_free_path_along_best_axis_1e-16_ohm_m2": 21.9, "resistivity_times_mean_free_path_along_worst_axis_1e-16_ohm_m2": 32.9}, "structure": {"cell": {"a": 16.814, "b": 5.542, "c": 8.887, "beta": 120.65}, "sites": [["La", "4i", 0.1024, 0, 0.46], ["La", "4i", 0.1853, 0, 0.9622], ["La", "4i", 0.3518, 0, 0.7829], ["La", "4i", 0.4274, 0, 0.2718], ["Mg", "2a", 0, 0, 0], ["Zn", "4i", 0.2702, 0, 0.373]], "relaxed_in": "r²SCAN", "starting_structure": "a calculated one from the Alexandria database"}, "ground_state": {"method": "r²SCAN", "program": "dft", "energy_above_hull_meV_per_atom": 31, "magnetic_order": "none"}, "notes_on_the_results": {"notes": ["The plasma frequency is 2.56 eV along b, 2.44 at 27° from [101] and 2.07 at 11° from [10−1], with a root mean square of 2.36. On their own k-mesh, these sums have 0.94 states per eV and atom at the Fermi level.", "The resistivity times λ is 21.9 × 10⁻¹⁶ Ω m² along b, 23.9 at 27° from [101] and 32.9 at 11° from [10−1], with a harmonic mean of 25.5."]}, "run_times": {"this_property": ["r²SCAN single point with band energies, 7 runs (11 atoms, 120 k-points): from 18 s (bands at 72 k-points) to 87 s (bands at 1,313 k-points) on 16 vCPUs (AMD EPYC), summing to 4.7 min.", "BoltzTraP2, band interpolation and Boltzmann transport, 4 runs (11 atoms, 9 bands): from 4 s (72 irreducible k-points) to 12 s (1,313 irreducible k-points) on 4 vCPUs (AMD EPYC), summing to 25 s.", "Together these used 77 vCPU-minutes."]}}